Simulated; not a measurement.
{"property": "core-level binding energies and their shifts (XPS)", "surface": "amorphous Al₂O₃ with 7.2 OH per nm²", "species": "SiMeCl3 (trichloro(methyl)silane), adsorbed whole. Its Si is bonded to 1 O of the surface. It accepts 1 hydrogen bond. Within the slab 1 O–H bond opened and 1 O–H bond formed.", "structure_from": "r²SCAN+rVV10 in our DFT code relaxed it, after a search with a learned potential. It's the lowest structure found in which the adsorbate stays whole, but the search also met a lower product of a reaction. In that functional it lies at -0.84 eV from the clean slab and the free adsorbate.", "series": ["Core levels after adsorption of the methylchlorosilanes on amorphous Al₂O₃ with 7.2 OH per nm², changing the number of Cl", "Core levels after adsorption of SiMeCl3 on hydroxylated amorphous oxides, changing the oxide"], "slab": "The slab was cut from a glass that the learned potential PET-MAD-S 1.6 quenched from the melt, and that r²SCAN+rVV10 relaxed to zero stress. Its lower part is held, and carries three split water molecules. That potential placed the water, and annealed the slab, and r²SCAN+rVV10 then chose among several forms. Here its cell has 36 Al, 61 O, 17 H, Si, C and 3 Cl in all, on 1.11 nm², which makes 0.90 of the added species per nm². This is one patch of 1.1 nm² of one glass, whose sites differ from each other and from other patches'. The clean face is metastable, as a rearranged form of a slab of 111 atoms lies about 1.0 eV lower in r²SCAN+rVV10.", "definition": "A binding energy is the energy that takes one electron out of that atom's core shell, with the other electrons relaxed and the nuclei held, as in the main line of an X-ray photoelectron spectrum (XPS). It counts from the clean face's vacuum level, with the substrate's own lines held where they are on the clean face, as spectra are aligned in practice. A measured spectrum counts from the sample's Fermi level, and so lies several eV lower, so it's the distances between the lines here, the substrate's included, that compare with one. A shift is this line less the other, so that a positive one is a higher binding energy. Its initial-state part is the change in the depth of the shell's Kohn–Sham level without a hole, and its final-state part is the rest, which is negative where the hole is better screened. Satellites, multiplets and vibrations are left out.", "method": "Plane-wave PAW DFT in VASP 6.6.1, in r²SCAN, HSE06 and PBEsol, all on that one structure, with a cutoff of 450 eV, real-space projectors, Gaussian smearing of 0.05 eV, the Γ point, and the Coulomb kernel cut off across the vacuum. The PAW files are Al_GW, O, H, Si_GW, C and Cl_GW. Each energy is the difference of two self-consistent total energies, with and without the hole (ΔSCF). The hole is spherical and has no spin, and the rest of the core is frozen. The runs have no spin. The electron leaves the slab. Our own classical correction turns the thin slab, with a hole in every cell, into a thick solid with one hole. It treats the hole as a charge in a layered dielectric (after Komsa and Pasquarello, Phys. Rev. Lett. 110, 095505, 2013), whose permittivity is the slab's own answer to a field in r²SCAN. With a hole the bands' fillings are held, with few or no empty bands, so VASP's warnings of too few bands and of their order are expected. The energy is minimised until a step gains under 3 meV, or for at most 16 steps (twice, if those still gain over 30), in PBEsol from the ground state's orbitals, and then in each other functional from the last one's. That aims at the state which grows out of the ground state, though where the hole pulls an empty level down, electrons can drift into it. Charges are Bader's, from critic2, and count the hole's own. They're only a rough guide to a shift, since a hole makes its atom's basin swell, and the border between two atoms of one element moves easily. So a species' gain of Bader electrons overstates what the hole draws from the slab, most of all where its atom is bonded to the surface. A bond here is a distance within about 0.4 Å of the sum of two covalent radii.", "scale": "The calculation gives only differences, so each functional is made to match one measured line of each element, which no shift depends on: Si 2p3/2 at 107.1 eV in SiH4 gas (our estimate from the 107.3 eV that Ozaki et al., 2016 give for Si 2p, which we take for the doublet's centre); Cl 2p3/2 at 207.39 eV in HCl gas (as given by Beach, 1985); C 1s at 290.84 eV in CH4 gas (as given by Wang and Chong, 2025); O 1s at 539.9 eV in H2O gas (as given by Ozaki et al., 2016); Al 2p3/2 at 72.7 eV from the Fermi level in aluminium (as given by Preobrajenski et al., 2021), with HSE06 made to match r²SCAN on AlCl3 gas instead. ", "known_errors": "Our lab check was on OH, water and small molecules on oxides, half of them on TiO₂. r²SCAN missed 14 measured shifts between two lines of one element in one sample by 0.30 eV on average, or 11% of their mean size (HSE06 by 0.31 eV and PBEsol by 0.29 eV), and by 1.1 at most, and had the right sign in 14 of the 14 of 0.2 eV or more. It missed 4 distances between lines of unlike elements by 0.34 eV on average, or 0.16% (HSE06 by 0.26 eV and PBEsol by 0.53 eV), and by 0.5 at most. That met our own marks. It had no case like this one, with such a species on this sort of substrate, so these values' errors may be larger. The scale of Al is set in a metallic crystal, and carries over to other materials less well. On such scales r²SCAN's binding energies of gases were off from measurements by -0.1 to +0.1 eV for Sn, -1.2 to -0.3 eV for Ti, -1.1 to -0.3 eV for Cr, +0.3 to +0.4 eV for Fe and +0.2 to +0.9 eV for Co (at most 0.3%), and no other element was tested. A distance between such a line and another element's has that error too, and shifts between like compounds should be surer. On the molecules by which we chose the PAW files, r²SCAN's shifts differed on average from those of all-electron PySCF, whose whole core relaxes, by 0.18 eV for Si (7%; 6 molecules; 0.11 eV in the final-state part alone), 0.09 eV for Cl (3%; 7 molecules; 0.03 eV in the final-state part alone), 0.05 eV for C (1%; 10 molecules; 0.03 eV in the final-state part alone), 0.03 eV for O (2%; 8 molecules; 0.05 eV in the final-state part alone) and 0.15 eV for Al (6%; 6 molecules; 0.09 eV in the final-state part alone). In tests on a few insulators and semiconductors, a line moved by 0.03 eV on average and 0.16 at most with the holes twice as far apart, at the same coverage (21 holes, in PBEsol); by 0.03 eV on average and 0.10 at most with a thicker slab (9 holes, in PBEsol); by 0.01 eV on average and 0.08 at most with a finer k-mesh (15 holes, in PBEsol); by 0.03 eV on average and 0.13 at most with a cutoff of 600 eV and exact projectors (9 holes, in r²SCAN). Between our thin slabs of one compound, the distance of the substrate's own lines from each other varies by up to about 0.4 eV (0.7 in SrTiO₃). No shift of a surface species from a free molecule was checked against measurements, and such a one also has the error of the face's vacuum level. The lines are for this coverage, and include the field of the species in the other cells. In three PBEsol tests outside metals, a quarter of the coverage moved a line by 0.14 to 0.37 eV, or 14 to 27% of the species' change to the vacuum level. A line also depends on its structure: bonds 0.02 Å shorter moved one molecule's Hf 4f by 0.22 eV.", "substrate": {"about": "Its own lines are of a hole on one atom near the clean slab's middle, which is only 5 Å under its outermost atoms, moved by their initial-state shifts to the mean of that element's atoms there.", "binding_energy_eV": {"Al 2p3/2": {"r²SCAN": 79.2, "HSE06": 79.16, "PBEsol": 78.93}, "O 1s": {"r²SCAN": 536.03, "HSE06": 535.99, "PBEsol": 536.04}}, "standard_deviation_of_those_atoms'_levels_in_r²SCAN_eV": {"Al": 0.38, "O": 0.44}, "electronic_permittivity_in_the_slab's_middle_in_r²SCAN": 2.8, "change_of_the_vacuum_level_from_the_clean_face's_in_r²SCAN_eV": 0.45}, "lines": [{"line": "Si 2p3/2", "atom": "Si1", "which_is": "Si in SiMeCl3, bonded to C and 3 Cl, and to O of the surface", "atoms_like_it_with_itself": 1, "bond_lengths_ang": {"C": [1.85], "Cl": [2.08, 2.21, 2.36], "surface O": [1.73]}, "height_over_the_clean_face's_outermost_heavy_atom_ang": 0.9, "binding_energy_eV": {"r²SCAN": 107.81, "HSE06": 107.9, "PBEsol": 107.59}, "shifts": [{"from": "free SiMeCl3's Si bonded to C and 3 Cl", "eV": {"r²SCAN": -1.34, "HSE06": -1.32, "PBEsol": -1.42}, "initial-state_part_in_r²SCAN_eV": -0.42, "final-state_part_in_r²SCAN_eV": -0.92}], "in_r²SCAN": {"bader_charge_without_and_with_the_hole_e": [2.88, 2.15], "species'_gain_of_bader_electrons_with_the_hole": 0.22, "correction_for_the_hole's_images_already_included_eV": 3.13}}, {"line": "Cl 2p3/2", "atom": "Cl2", "which_is": "Cl in SiMeCl3, bonded to Si", "atoms_like_it_with_itself": 2, "bond_lengths_ang": {"Si": [2.36]}, "height_over_the_clean_face's_outermost_heavy_atom_ang": 0.4, "binding_energy_eV": {"r²SCAN": 203.15, "HSE06": 203.12, "PBEsol": 203.16}, "shifts": [{"from": "free SiMeCl3's Cl bonded to Si", "eV": {"r²SCAN": -3.13, "HSE06": -3.15, "PBEsol": -3.1}, "initial-state_part_in_r²SCAN_eV": -1.98, "final-state_part_in_r²SCAN_eV": -1.15}], "in_r²SCAN": {"bader_charge_without_and_with_the_hole_e": [-0.76, 0.01], "species'_gain_of_bader_electrons_with_the_hole": 0.1, "range_of_the_like_atoms'_initial-state_shifts_from_this_one_eV": [0.0, 0.39], "correction_for_the_hole's_images_already_included_eV": 3.08}}, {"line": "Cl 2p3/2", "atom": "Cl3", "which_is": "Cl in SiMeCl3, bonded to Si", "atoms_like_it_with_itself": 1, "bond_lengths_ang": {"Si": [2.08]}, "height_over_the_clean_face's_outermost_heavy_atom_ang": -0.2, "binding_energy_eV": {"r²SCAN": 204.55, "HSE06": 204.53, "PBEsol": 204.46}, "shifts": [{"from": "free SiMeCl3's Cl bonded to Si", "eV": {"r²SCAN": -1.73, "HSE06": -1.75, "PBEsol": -1.8}, "initial-state_part_in_r²SCAN_eV": -0.69, "final-state_part_in_r²SCAN_eV": -1.04}], "in_r²SCAN": {"bader_charge_without_and_with_the_hole_e": [-0.76, -0.01], "species'_gain_of_bader_electrons_with_the_hole": 0.09, "correction_for_the_hole's_images_already_included_eV": 3.03}}, {"line": "C 1s", "atom": "C4", "which_is": "C in SiMeCl3, bonded to 3 H and Si", "atoms_like_it_with_itself": 1, "bond_lengths_ang": {"H": [1.09, 1.09, 1.09], "Si": [1.85]}, "height_over_the_clean_face's_outermost_heavy_atom_ang": 2.7, "binding_energy_eV": {"r²SCAN": 289.11, "HSE06": 289.15, "PBEsol": 289.12}, "shifts": [{"from": "free SiMeCl3's C bonded to 3 H and Si", "eV": {"r²SCAN": -1.78, "HSE06": -1.77, "PBEsol": -1.81}, "initial-state_part_in_r²SCAN_eV": -0.92, "final-state_part_in_r²SCAN_eV": -0.86}], "in_r²SCAN": {"bader_charge_without_and_with_the_hole_e": [-0.76, -1.42], "species'_gain_of_bader_electrons_with_the_hole": 0.09, "correction_for_the_hole's_images_already_included_eV": 3.32}}, {"line": "O 1s", "atom": "O5", "which_is": "surface O bonded to H and Al, and to Si of the species", "atoms_like_it_with_itself": 1, "bond_lengths_ang": {"H": [0.98], "Al": [1.88], "species Si": [1.73]}, "height_over_the_clean_face's_outermost_heavy_atom_ang": -0.1, "binding_energy_eV": {"r²SCAN": 538.52, "HSE06": 538.51, "PBEsol": 538.4}, "shifts": [{"from": "the substrate's own line", "eV": {"r²SCAN": 2.49, "HSE06": 2.52, "PBEsol": 2.36}, "initial-state_part_in_r²SCAN_eV": 1.99, "final-state_part_in_r²SCAN_eV": 0.5}], "in_r²SCAN": {"bader_charge_without_and_with_the_hole_e": [-1.57, null], "correction_for_the_hole's_images_already_included_eV": 3.01}}, {"line": "O 1s", "atom": "O6", "which_is": "surface O bonded to H and 2 Al", "atoms_like_it_with_itself": 1, "bond_lengths_ang": {"H": [1.0], "Al": [1.77, 1.78]}, "hydrogen_bonds": ["donated to O, 1.70 Å from the H"], "height_over_the_clean_face's_outermost_heavy_atom_ang": -2.6, "binding_energy_eV": {"r²SCAN": 537.8, "HSE06": 537.78, "PBEsol": 537.7}, "shifts": [{"from": "the substrate's own line", "eV": {"r²SCAN": 1.77, "HSE06": 1.79, "PBEsol": 1.66}, "initial-state_part_in_r²SCAN_eV": 1.21, "final-state_part_in_r²SCAN_eV": 0.56}], "in_r²SCAN": {"bader_charge_without_and_with_the_hole_e": [-1.57, -0.94], "correction_for_the_hole's_images_already_included_eV": 2.75}}, {"line": "O 1s", "atom": "O7", "which_is": "surface O bonded to 3 Al", "atoms_like_it_with_itself": 1, "bond_lengths_ang": {"Al": [1.79, 1.8, 1.91]}, "hydrogen_bonds": ["accepted from O, 1.70 Å from the H"], "height_over_the_clean_face's_outermost_heavy_atom_ang": -2.9, "binding_energy_eV": {"r²SCAN": 535.97, "HSE06": 535.93, "PBEsol": 536.03}, "shifts": [{"from": "the substrate's own line", "eV": {"r²SCAN": -0.06, "HSE06": -0.06, "PBEsol": -0.02}, "initial-state_part_in_r²SCAN_eV": -0.12, "final-state_part_in_r²SCAN_eV": 0.06}], "in_r²SCAN": {"bader_charge_without_and_with_the_hole_e": [-1.64, -0.94], "correction_for_the_hole's_images_already_included_eV": 2.73}}], "agreement_of_the_functionals": {"shifts_whose_sign_they_agree_on": 6, "shifts_whose_sign_they_disagree_on": 0, "other_shifts_within_0.1_eV_of_zero_in_one_or_more": 1, "their_mean_span": "0.09 eV, or 5% of the shifts' mean size"}, "clean_face's_top_atoms'_binding_energies_in_r²SCAN_eV": ["O bonded to H and 2 Al, 1.3 Å deep: 537.32", "O bonded to H and 2 Al, 2.4 Å deep: 537.54", "O bonded to H and Al, 0.0 Å deep: 536.31", "O bonded to H and Al, 0.5 Å deep: 537.19", "O bonded to H and 3 Al, 2.9 Å deep: 537.35", "O bonded to 3 Al, 2.8 Å deep: 535.97", "O bonded to 3 Al, 2.8 Å deep: 536.76", "O bonded to 2 Al, 2.5 Å deep: 535.84"], "structure": {"about": "In Å, with z along the outward normal. The atoms with lines are numbered, and the rest of the species and the slab's nearest atoms follow.", "cell_ang": [[10.363, 0.0, 0.0], [-0.074, 10.699, 0.0], [0.0, 0.0, 25.0]], "atoms": ["Si1 0.00 0.00 0.00", "Cl2 0.80 2.18 -0.43", "Cl3 1.53 -0.88 -1.10", "C4 0.23 0.29 1.82", "O5 -1.33 0.55 -0.97", "O6 1.51 1.27 -3.43", "O7 -0.94 0.41 -3.78", "H 0.27 -0.65 2.36", "H -0.63 0.86 2.17", "H 1.12 0.89 2.00", "Cl -1.11 -1.89 0.27", "H -1.17 1.51 -1.11", "H 0.60 0.89 -3.26", "Al 1.15 2.96 -3.84", "Al 2.42 0.07 -4.39", "Al -1.77 1.89 -4.34", "Al -0.71 -1.24 -4.43", "Al -2.31 0.04 -2.49", "H -2.46 -3.64 -0.59", "O -2.02 -1.65 -3.16", "O -2.84 1.71 -2.80", "O -0.56 3.05 -3.61", "O 1.19 -1.02 -4.86", "O 3.41 1.12 -5.38", "O -1.73 -1.15 -5.94", "H 2.85 -3.07 -2.28", "O 1.37 3.20 -5.59", "O -3.79 -0.87 -1.80", "O 2.40 4.11 -3.29", "O -1.40 2.09 -6.21", "O 3.98 -0.55 -3.67", "O -3.83 0.63 -4.95", "O -3.04 -3.85 -1.33", "H -4.47 -0.57 -1.19", "O 2.86 -3.15 -3.25"]}, "run_times": ["the ground state of a slab in VASP, in PBEsol and then r²SCAN and then HSE06, with its answer to a field (119 atoms): 1,109 s on 16 vCPUs (AMD EPYC).", "a core hole of a slab in VASP, in PBEsol and then r²SCAN and then HSE06, 7 runs (119 atoms): 422 to 808 s each on 16 vCPUs (AMD EPYC, Intel Xeon)."]}